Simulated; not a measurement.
{"formula": "K2SbCl5", "space_group": "P2_1/c", "property": "band gap", "method": {"name": "HSE06, without phonons or spin–orbit coupling, but for the values that name the coupling", "program": "dft"}, "notes": ["HSE06's band edges were sought on its k-mesh, at points where the ground state's bands lie at or near their edges, and where its own levels pointed to a narrower gap. So a place that symmetry doesn't fix is usually taken from those bands, and is only rough.", "The change that spin–orbit coupling makes to the gap is from HSE06 made self-consistent with it.", "Coordinates of k are in the reciprocal axes of the conventional cell."], "values": {"band_gap_eV": 4.22, "gap_type": "indirect, but nearly direct", "valence_top_at": "near k = (0.51, 0, −0.38)", "conduction_bottom_at": "near k = (0.33, 0, 0.33)", "least_direct_gap_eV": 4.24, "least_direct_gap_at": "near k = (0.62, 0, −0.34)", "band_gap_with_spin_orbit_eV": 4.14, "least_direct_gap_with_spin_orbit_eV": 4.16}, "structure": {"cell": {"a": 8.833, "b": 12.242, "c": 8.819, "beta": 110.81}, "sites": [["K", "4e", 0.1223, 0.1267, 0.1565], ["K", "4e", 0.3163, 0.6738, 0.9107], ["Sb", "4e", 0.3177, 0.0074, 0.7998], ["Cl", "4e", 0.0791, 0.1387, 0.7877], ["Cl", "4e", 0.1116, 0.6181, 0.1417], ["Cl", "4e", 0.2594, 0.5953, 0.5525], ["Cl", "4e", 0.3288, 0.0769, 0.5326], ["Cl", "4e", 0.4855, 0.1547, 0.2017]], "relaxed_in": "r²SCAN+rVV10", "starting_structure": "a calculated one from the Materials Project"}, "ground_state": {"method": "r²SCAN+rVV10", "program": "dft", "energy_above_hull_meV_per_atom": 0, "band_gap_eV": 3.61, "band_gap_with_spin_orbit_eV": 3.54, "magnetic_order": "none"}, "notes_on_the_results": {"notes": ["At their nearest, the two edges' k-points lie 0.13 Å⁻¹ apart."], "on_the_method": {"known_error": "In our tests on ten ionic halides to which it gave 4 to 6 eV, HSE06 was 1.1 to 2.6 eV narrower than the measured band gap."}}, "run_times": {"this_property": ["HSE06 single point with band energies, 2 runs (32 atoms): 24 s (6 k-points, bands at 2 k-points) and 32 s (8 k-points, bands at 7 k-points) on 32 vCPUs (AMD EPYC).", "HSE06+SOC single point with band energies (32 atoms, 6 k-points, bands at 2 k-points): 2.1 min on 32 vCPUs (AMD EPYC).", "Together these used 96 vCPU-minutes."]}}